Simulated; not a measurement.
{"formula": "Ga3AlO6", "space_group": "R-3", "property": "point defect", "of": {"defect": "interstitial Al"}, "method": {"name": "r²SCAN supercell at one k-point, searched from several starting structures in PBEsol, corrected for its size, and set against HSE06's band edges, with the energies of the states that are stable or nearly so from a larger supercell of 220 atoms", "program": "VASP 6.6.1, with our DFT code for the band edges and the permittivity, and pydefect 0.10.1 for the correction", "known_error": "This sort of defect wasn't checked systematically, but donors' levels deeper than 0.1 eV were 0.4 eV from measured ones on average, and anion vacancies' 0.6 eV; formation energies were 0.5 eV off for Schottky and Frenkel pairs, nearly all in halides, and a like calculation of neutral oxygen vacancies was 0.8 eV off; those tests had no larger supercell."}, "notes": ["Charges from +3 to +1 were calculated, in a supercell of 80 atoms whose images lie 9.9 Å apart. There, at one mean-value k-point, away from Γ, VASP relaxed 18 defect structures with PBEsol, and then, with r²SCAN, the best at each charge that the defect held. A relaxation stops, often at its first step in the second functional, once it is predicted to gain under 4 meV more in the first or 8 meV in the second, and that gain is counted. One that runs out of steps may have up to 50 meV left. The size correction (after Kumagai and Oba) uses a static permittivity of 11.5 to 16.3 by axis.", "The remaining notes are on the crystal's structure and ground state.", "The gap in r²SCAN is typically 20 to 30% too narrow, by our tests."], "caution": "Some of these results are doubtful; see the notes after them.", "values": {"host_band_gap_eV": 5.28, "stable_charges": [3, 2], "further_charges_may_be_stable": true, "transition_levels": [{"charges": "+3/+2", "above_valence_band_eV": null, "below_conduction_band_eV": null}], "formation_energy_with_fermi_level_at_valence_band_top_eV": {"+3": -7.52, "+2": null}, "formation_energy_with_fermi_level_in_mid_gap_eV": 0.4, "growth_for_these_energies": {"favours_the_defect": "most", "chemical_potentials_from_elements_at_0_K_eV": {"Al": -3.23}, "in_equilibrium_with": ["the phases into which the crystal would decompose, in its place", "solid Al₂O₃ from the Materials Project", "solid Ga₂O₃ from the Materials Project", "solid GaO from our own calculations"]}, "opposite_growth": {"chemical_potentials_from_elements_at_0_K_eV": {"Al": -6.62}, "in_equilibrium_with": ["the phases into which the crystal would decompose, in its place", "O₂ gas at 1000 K and 1 bar", "solid Al₂O₃ from the Materials Project"], "adds_to_formation_energy_eV": 3.39}, "unpaired_electrons": {"+3": 0, "+2": 1}}, "structure": {"cell": {"a": 4.929, "c": 26.675}, "sites": [["Ga", "6c", 0, 0, 0.0737], ["Ga", "6c", 0, 0, 0.1784], ["Ga", "6c", 0, 0, 0.3213], ["Al", "6c", 0, 0, 0.4258], ["O", "18f", 0.001, 0.2994, 0.3759], ["O", "18f", 0.0109, 0.6955, 0.1246]], "relaxed_in": "r²SCAN", "starting_structure": "an ordered model of a disordered alloy, made by putting other elements into a structure from the Materials Project or the Crystallography Open Database and relaxing it with the learned potential PET-OMat"}, "ground_state": {"method": "r²SCAN", "program": "our DFT code", "energy_above_hull_meV_per_atom": 21, "magnetic_order": "none"}, "notes_on_the_results": {"notes": ["Aligned by the mean electrostatic potential, HSE06's valence-band top lies 0.82 eV below r²SCAN's, and its conduction-band bottom 0.25 eV above r²SCAN's, whose gap is 4.21 eV with the supercell's settings. Unless it is said below, a deep level stays put while those edges move, so its depth changes by that edge's shift.", "With r²SCAN, VASP also relaxed the states that are stable or nearly so in a larger supercell, of 220 atoms whose images lie 13.0 Å apart, and corrected them likewise. That changed their energies by +0.05 eV at +3, +0.05 eV at +2 and 0.00 eV at +2 with the electron trapped. The results include those changes, while the structures and any other state's energy are the first cell's. Counting from the valence-band top, the first cell alone gave (+3/+1) not settled; (+1/0) not settled. Not all of that is settled.", "It isn't known whether the defect can turn negative.", "At a charge of +3, it has 6 O at 1.87 Å. At a charge of +2 the defect has the localised electron. 38% of its orbital is on one Ga, with 23% in all on three O nearby. The Ga's 6 bonds to O, of 1.87 to 2.30 Å, lengthen by between 0.04 and 0.22 Å.", "At a charge of +1 it or the atoms near it can rearrange, but the best such structure that was found misses being stable by 0.78 eV where it comes nearest: it has 4 O at 1.75 to 1.86 Å, and one Ga atom has moved 0.8 Å away from it.", "These energies put the crystal 21 meV per atom above its competing phases of other formulas, which is within the functional's error, so it is taken as level with them, which narrows the chemical potentials' range or fixes them. From its element at 0 K, whatever else that would form, it costs 3.23 eV less.", "These further numbers aren't settled. By r²SCAN's own states, at +3, +2 and +1, without the trapped one, the metastable (+2/+1) lies 1.46 eV below the conduction-band bottom. The distortion that traps the electron costs 1.28 eV, so that its light would peak at 3.87 eV.", "At a charge of +2 the electron is loosely trapped. In our tests such ones came out up to 1.1 eV deeper than in HSE06, so that charge's energy and levels aren't settled. Whether a charge more negative than +2 is stable isn't known, since that turns on an energy that this method can't give.", "These numbers aren't settled, and are only for information. With the Fermi level at the valence-band top, the formation energy came out at −2.37 eV at a charge of +2, 2.81 eV or less at +1 and 8.07 eV or less at 0. A bound isn't a run's energy, but that of the next charge with a weakly bound carrier added. A localised carrier's energy is from an orbital of the distorted cell without it, and moves with its band edge from r²SCAN to HSE06. Counted from the valence-band top, the runs put the level (+3/+2) at 5.15 eV.", "O₂ is taken as no richer than at 1000 K and 1 bar, and all else is at 0 K. With the Fermi level less than 2.51 eV above the valence-band top its energy is below zero, so it would form until it had pushed the Fermi level back.", "The size correction reaches 1.9 eV in the first supercell, so the energy at a charge of +3 is less sure. Only its likeliest places were calculated, so a lower one may have been missed. Only the nearest neighbours are listed, so longer bonds may be left out. HSE06 often makes so wide a gap too narrow, by a few tenths of an eV or, in the widest, by over 2 eV, so levels may lie further from one edge or both than is given, and one just inside the true gap may be missed. The edges' error also passes into the formation energies of charged states, and of those with a shallow or localised carrier."]}, "run_times": {"this_property": ["Our DFT code, r²SCAN single point (20 atoms, 50 k-points): 4 s on 4 vCPUs (AMD EPYC).", "Our DFT code, HSE06 single point with band energies (20 atoms, 32 k-points, bands at 2 k-points): 32 s on 16 vCPUs (AMD EPYC).", "Our DFT code, r²SCAN single point with band energies (20 atoms, 108 k-points, bands at 4 k-points): 10 s on 4 vCPUs (AMD EPYC).", "Our DFT code, r²SCAN DFPT Γ-point phonons, permittivity and Born charges with their ground state (20 atoms, 50 k-points, further k-points of its own for the field's response): 22 s on 16 vCPUs (AMD EPYC).", "pydefect, finite-size charge corrections, 27 runs: 2 to 6 s each on 4 vCPUs, summing to 63 s.", "Its runs, timed or not, include those on the perfect crystal, and any on an element, but not those behind its hull of competing phases."]}}